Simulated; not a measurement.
{"formula": "MnRu2", "space_group": "Cmcm", "property": "orbital make-up of the electronic states", "method": {"name": "r²SCAN, with Löwdin's projections of the states", "program": "our DFT code", "known_error": "In our tests on 61 crystals, our DFT code and VASP agreed within 0.05 eV on a centre and 1 point on a share nine times in ten, but another choice of orbitals often changes a share by 10 to 60% of itself, and typically moves a centre by 0.1 eV, or by 0.3 for an early metal's d and 0.7 for a metal's p."}, "notes": ["Our DFT code projects the states on free atoms' orbitals, made orthogonal by Löwdin's method, and our own script averages over energy, so counts and shares are approximate.", "A shell's centre is the mean energy of the middle 80% of its filled states, over all its element's atoms, and its marks are the means around their 10% and 90% points. Its count includes its share of the bonds, so a formally empty shell has one too.", "Energies are from the Fermi level, and states are counted down to −12 eV. A shell may have gaps between its marks, so its centre is a mean and needn't be a level. Weight in a distant band can pull a mark far out, and the centre too.", "Densities of states are of both spins, and are converged to about 5%, except beside narrow peaks and in dips. Those at the Fermi level are averaged over about 0.1 eV, so beside a steep edge they take in its tail.", "The rest of the states lies in shells that aren't named, such as most elements' outer s, or in no orbital, as between the atoms. Most metals' empty p shells aren't projected on, so their neighbours' counts and shares take in part of that weight.", "The remaining notes are on the crystal's structure and ground state.", "r²SCAN can give a metal moments that are too large, or that the real one lacks, and can choose the wrong order.", "r²SCAN's large moments on Mn made several metals' volumes over 5% too large in our tests."], "values": {"filled_shells": {"Mn 3d": {"electrons_per_atom": 5.6, "centre_eV": -2.73, "lower_mark_eV": -4.6, "upper_mark_eV": -0.8}, "Ru 4d": {"electrons_per_atom": 7.3, "centre_eV": -2.93, "lower_mark_eV": -5.3, "upper_mark_eV": -0.7}}, "states_at_the_fermi_level_per_eV_per_atom": 0.82, "mean_states_per_eV_per_atom_in_ranges_from_the_fermi_level": {"−1.5 to 0 eV": 1.15, "−0.3 to 0 eV": 1.08, "0 to 0.3 eV": 0.71, "0 to 1.5 eV": 0.84}, "shares_at_the_fermi_level_percent": {"Ru 4d": 63, "Mn 3d": 24, "the rest": 13}, "states_at_the_fermi_level_per_eV_per_atom_of_its_element": {"Mn 3d": 0.59, "Ru 4d": 0.78}}, "structure": {"cell": {"a": 2.737, "b": 13.789, "c": 4.274}, "sites": [["Mn", "4c", 0, 0.0581, 0.25], ["Ru", "4c", 0, 0.3898, 0.25], ["Ru", "4c", 0, 0.7243, 0.25]], "relaxed_in": "r²SCAN", "starting_structure": "a calculated one from the Alexandria database"}, "ground_state": {"method": "r²SCAN", "program": "our DFT code", "energy_above_hull_meV_per_atom": 35, "magnetic_order": "antiferromagnetic"}, "notes_on_the_results": {"notes": ["Within 1.5 eV of the Fermi level the density of states, per eV and atom and averaged over about 0.1 eV, is highest (1.57) at the lower end of that range. Within 1.5 eV of the Fermi level it is lowest (0.63) at +0.35 eV."]}, "run_times": {"this_property": ["Our DFT code, r²SCAN single point with density of states (12 atoms, 280 k-points, 1,800-point k-mesh for the density of states, spin-polarised): 72 s on 16 vCPUs (AMD EPYC)."]}}